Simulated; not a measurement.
{"formula": "NaAl11O17", "space_group": "P6_3/mmc", "property": "the elastic constants, and the bulk, shear and Young's moduli", "method": {"name": "small strains, starting from the crystal as relaxed in rev-vdW-DF2", "program": "VASP 6.6.1", "run_in": "rev-vdW-DF2", "as_run": ["VASP strained the relaxed crystal, in rev-vdW-DF2."], "in_general": "The cell is strained slightly along each independent direction, its atoms are relaxed, and the elastic constants are read from the stresses, in the ground state's own method and magnetic order. The moduli are Hill's means for a dense polycrystal at 0 K. They say how a perfect crystal gives at first, and nothing of when it yields or breaks. Our DFT code, VASP or ABINIT gives the forces and stresses, and our own scripts fit the constants to them. Outside our DFT code they also relax the atoms, and they correct VASP's stress for its cutoff.", "caveats": ["Real β-alumina has extra Na and O, disordered in its conducting planes. This is the ideal NaAl₁₁O₁₇."]}, "notes": ["VASP strained the relaxed crystal, in rev-vdW-DF2."], "values": {"bulk_modulus_in_GPa": 155, "shear_modulus_in_GPa": 69, "Young's_modulus_in_GPa": 181}, "structure": {"cell": {"a": 5.632, "c": 22.71}, "sites": [["Na", "2c", "1/3", "2/3", 0.25], ["Al", "2a", 0, 0, 0], ["Al", "4f", "1/3", "2/3", 0.5248], ["Al", "4f", "1/3", "2/3", 0.6754], ["Al", "12k", 0.1674, 0.3348, 0.1068], ["O", "2d", "1/3", "2/3", 0.75], ["O", "4e", 0, 0, 0.1416], ["O", "4f", "1/3", "2/3", 0.0554], ["O", "12k", 0.157, 0.314, 0.5499], ["O", "12k", 0.4967, 0.9934, 0.146]], "relaxed_in": "rev-vdW-DF2", "starting_structure": "a calculated one from the Materials Project"}, "notes_on_the_results": {"notes": ["Elastic constants in GPa (atoms relaxed under strains of about 1%, x along a and y in the plane of a and b): C₁₁ = 322, C₁₂ = 125, C₁₃ = 65.6, C₃₃ = 256, C₄₄ = 37.6.", "A polycrystal, by Hill's mean: bulk modulus 155 GPa, shear modulus 69.2 GPa, Young's modulus 181 GPa, Poisson's ratio 0.31."]}, "run_times": {"this_calculation": ["The learned potential PET-OMat, finite-difference Hessian to precondition DFT's relaxation, 5 runs (58 atoms): 10 to 39 s each on 4 vCPUs (AMD EPYC), summing to 2.0 min.", "VASP, rev-vdW-DF2 relaxation in a fixed cell for the elastic constants, 5 runs (58 atoms, 50 k-points): from 5.2 min (1 step) to 36 min (7 steps) on 32 vCPUs, summing to 85 min.", "Together these used 45 vCPU-hours."]}}